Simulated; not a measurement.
{"material": "amorphous Zr₈₄Y₁₆ oxide", "nominal_atomic_percent": {"O": 65.75, "Y": 5.48, "Zr": 28.77}, "how_its_cells_were_made": "The learned potential PET-MAD-S 1.6 cooled 6 melts of about 101 atoms (starting temperature 3600 to 4200 K) at 80 to 830 K/ps, with its pressure corrected to DFT's, to 45% of their starting temperature, and then to 300 K in a few ps. VASP, in r²SCAN+rVV10 without spin, then relaxed each glass's atoms and volume at 0 K. Springs kept the hot anions from pairing. So fast a quench leaves more disorder than a real glass has, and the composition may really crystallise or unmix.", "cell": "Number 3 of 6. One cell's values scatter about the glass's.", "atoms_in_the_cell": {"O": 64, "Y": 4, "Zr": 29}, "structure": {"method": "A learned potential's quench, last relaxed in r²SCAN+rVV10 by our DFT code.", "cubic_cell_side_angstrom": 10.63, "positions_angstrom": {"O": [[9.18, 6.25, 1.87], [3.29, 6.32, 5.18], [3.75, 0.68, 4.21], [3.2, 0.23, 0.01], [6.78, 7.71, 2.6], [1.85, 8.83, 4.52], [8.79, 6.47, 5.58], [7.36, 6.48, 8.01], [9.13, 0.41, 7.18], [2.5, 8.03, 6.85], [7.39, 9.14, 7.76], [8.29, 9.08, 5.1], [7.08, 3.23, 5.31], [4.33, 6.57, 8.71], [6.27, 0.73, 6.34], [4.65, 9.19, 7.23], [0.59, 6.16, 7.17], [6.26, 3.76, 8.97], [4.53, 6.11, 2.77], [6.64, 1.34, 3.51], [2.57, 4.44, 9.88], [7.75, 9.23, 10.56], [2.73, 3.99, 7.39], [0.34, 3.08, 7.04], [7.16, 1.36, 0.2], [1.34, 0.5, 5.96], [9.49, 1.66, 4.91], [2.49, 4.57, 1.92], [2.92, 9.06, 2.2], [7.46, 6.57, 10.55], [8.43, 4.39, 7.18], [8.9, 1.78, 2.15], [6.09, 3.72, 2.32], [0.41, 3.37, 1.46], [5.39, 10.07, 2.03], [10.53, 7.4, 3.88], [1.29, 6.87, 1.76], [8.37, 2.28, 8.7], [4.93, 7.57, 0.69], [1.54, 1.04, 1.69], [1.07, 2.16, 9.82], [4.02, 3.36, 5.01], [0.03, 10.5, 3.51], [5.79, 10.43, 9.28], [9.69, 7.84, 8.98], [1.66, 2.76, 4.16], [7.32, 5.42, 3.73], [1.57, 6.62, 9.5], [3.62, 1.16, 6.85], [5.23, 5.09, 6.79], [4.98, 4.88, 0.23], [4.72, 8.97, 4.69], [6.28, 7.3, 5.84], [9.94, 4.55, 9.55], [9.17, 8.84, 2.2], [1.93, 9.96, 8.66], [1.34, 5.3, 4.21], [4.22, 2.4, 9.52], [9.66, 3.92, 3.53], [9.65, 0.4, 10.14], [4.11, 2.28, 1.53], [0.48, 8.96, 0.42], [10.57, 8.58, 6.57], [7.69, 4.06, 0.52]], "Y": [[9.43, 2.57, 0.06], [6.06, 8.07, 9.51], [3.1, 6.3, 0.48], [7.58, 10.55, 1.88]], "Zr": [[6.39, 5.72, 1.61], [9.16, 7.85, 0.41], [7.78, 3.19, 3.34], [3.62, 0.41, 2.12], [0.86, 8.75, 2.58], [1.01, 4.68, 8.46], [1.08, 0.15, 10.34], [7.09, 5.28, 5.92], [10.12, 10.35, 5.49], [7.92, 0.26, 9.04], [1.06, 8.1, 8.4], [5.39, 1.85, 4.98], [8.73, 7.75, 7.14], [6.39, 9.43, 5.94], [9.04, 2.51, 6.76], [2.14, 2.46, 6.08], [7.93, 4.89, 9.19], [4.4, 7.04, 6.69], [3.29, 4.77, 3.8], [4.04, 0.45, 8.81], [1.26, 6.99, 5.41], [3.08, 9.92, 5.75], [0.11, 1.94, 3.16], [5.84, 2.9, 0.34], [0.31, 5.2, 2.46], [2.36, 2.93, 0.59], [8.49, 7.27, 3.67], [4.4, 4.44, 8.63], [4.79, 8.22, 2.71]]}}, "density": {"method": "The volume that VASP's r²SCAN+rVV10 gave after the learned potential's quench.", "known_error": "It was 4% from the measured density (root mean square) in 45 oxide glasses and dense films.", "g_per_cm3": 5.56}, "thermal_conductivity": {"method": "Calculated by the harmonic theory of Allen and Feldman, in r²SCAN+rVV10 without spin, by our plane-wave PAW DFT code. That relaxed the cell's atoms again at its volume, to 0.003 eV/Å, and found its force constants by perturbation theory, at 500 eV and Γ. They were interpolated to 4×4×4 wavevectors, with the long-ranged forces of the Born charges. A mode's diffusivity sums its couplings to the others by the heat flux, and we gave that sum's delta function a Gaussian's standard deviation of 1.2 meV, which is four spacings of the lower half of the modes. The modes have Bose–Einstein statistics, and the structure is frozen at every temperature. Anharmonicity, the long free paths of sound waves, any electrons' heat and a film's interfaces are left out.", "known_error": "It usually reads low, and it failed its check on films. For about 55 bulk oxide glasses at room temperature, it gave a median 0.8 of the measured value, and 0.65 to 1.1 for eight in ten. About a quarter of those were measured as diffusivities, which we multiplied by our own heat capacities. For 19 oxide and nitride films the median was 0.8 too, but that range was 0.5 to 1.6, and it predicted the changes between one laboratory's films no better than assuming none. In–Zn and In–Ga–Zn oxides read 0.45 to 0.75, and no oxide of Hf or Zr could be checked. Other temperatures are nearly unchecked, and the cold values can be much lower still, as Si₃N₄'s was at 100 K.", "at_300_k_w_per_m_k": 1.09, "along_x_y_and_z_at_300_k_w_per_m_k": [1.09, 1.14, 1.03], "by_temperature_w_per_m_k": {"100 K": 0.517, "150 K": 0.743, "200 K": 0.901, "250 K": 1.01, "300 K": 1.09, "400 K": 1.18, "500 K": 1.23, "600 K": 1.26}}, "dielectric_response": {"method": "Perturbation theory in r²SCAN+rVV10 by our DFT code, on a shifted 2×2×2 mesh, with the ions' part from the harmonic modes at Γ. One soft mode can dominate that part in a cell.", "known_error": "These weren't themselves checked against measurements. In 356 oxide cells both constants were a median 2% above those of a method in VASP, whose static constant erred by about 25% against measured oxides. That one was 1.6 to 1.8 times too high for five of nine films with much La or Zr, and only 0.4 to 0.6 of the four highest measured constants, those of Nb₂O₅, SrTa₂O₆, LaLuO₃ and a bismuth borate.", "electronic_dielectric_constant": 4.72, "static_dielectric_constant": 23.4, "mean_born_charges_e": {"O": -2.59, "Y": 4.0, "Zr": 5.17}}, "notes_on_the_results": {"remarks": ["2 of the 6 melts showed Bragg peaks at first, and ended amorphous only when cooled again, faster."]}, "run_times": ["r²SCAN+rVV10 relaxation, perturbation theory with a field and Allen–Feldman sums in our DFT code (97 atoms): 557 s on 16 vCPUs (AMD EPYC)."]}